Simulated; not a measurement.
{"formula": "La2Rh2In", "space_group": "Immm", "property": "electric field gradients and quadrupole couplings", "method": {"name": "r²SCAN", "program": "dft", "known_error": "In our tests on 74 crystals, 83 quadrupole couplings of various elements lay typically 10% from the measured ones, and within 25% four times in five, though small ones can be far off."}, "notes": ["The gradients are for atoms at rest. Vzz is the tensor's principal value of largest size. A coupling is the size of eQVzz/h, for the isotope's tabulated quadrupole moment Q (Stone, IAEA, INDC(NDS)-0833, 2021).", "Spin–orbit coupling is left out, which can move the gradients at and beside In. In our tests it moved some heavy elements' by next to nothing, and Bi's in Bi₂Se₃ by over half."], "caution": "Some of these results are doubtful; see the notes after them.", "structure": {"cell": {"a": 4.55, "b": 6.033, "c": 8.572}, "sites": [["La", "4i", 0, 0, 0.2971], ["Rh", "4g", 0, 0.2619, 0], ["In", "2b", 0, 0.5, 0.5]], "relaxed_in": "r²SCAN", "starting_structure": "a calculated one from the Alexandria database"}, "values": {"sites": {"La": {"Vzz_1e21_V_per_m2": 4.8, "asymmetry": 0.04, "isotope": "139La", "quadrupole_coupling_size_MHz": 23.9, "highest_NQR_line_MHz": 5.13}, "Rh": {"Vzz_1e21_V_per_m2": 12.1, "asymmetry": 0.45}, "In": {"Vzz_1e21_V_per_m2": 15.3, "asymmetry": 0.4, "Vzz_axis": "along c", "isotope": "115In", "quadrupole_coupling_size_MHz": 286, "highest_NQR_line_MHz": 47.0}}}, "ground_state": {"method": "r²SCAN", "program": "dft", "energy_above_hull_meV_per_atom": 49, "magnetic_order": "none"}, "notes_on_the_results": {"notes": ["By Löwdin's projections, In's p orbital along the axis of Vzz holds 0.67 electrons, and the two across it 0.77 each on average. These counts move charge from anions to cations, so they compare only between sites with like neighbours, and to about 0.03 electron. In our tests an imbalance of under 0.2 electron followed the gradient poorly.", "At La and Rh, a coarser mesh of k-points may change the gradient by up to a quarter, or by 0.04 × 10²¹ V/m² where it is small.", "The remaining notes are on the crystal's structure and ground state.", "Another structure of this formula, one from the Materials Project in space group P4/mbm, lies 12 meV per atom below the crystal."]}, "run_times": {"this_property": ["r²SCAN single point with electric field gradients (5 atoms, 3,456 k-points): 19 s on 16 vCPUs (Intel Xeon).", "r²SCAN single point with electric field gradients (5 atoms, 1,600 k-points): 30 s on 4 vCPUs (Intel Xeon).", "r²SCAN single point (5 atoms, 768 k-points): 27 s on 4 vCPUs (Intel Xeon).", "Together these used 8.9 vCPU-minutes."]}}